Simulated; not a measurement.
{"series": "Hf(CH3O)(MeCp)2* → Hf(MeCp)2* + CH3O* (MeCp is methylcyclopentadienyl, C6H7), on the clean faces of conductors", "what_changes": "the face", "about": "These values are gathered from the members' own records, and the series may have further members that aren't given here. A pair of members is compared in the methods that have both. The methods disagree on it if two put it in opposite orders, each by more than any stated margin, and it's otherwise too close to tell if one is within that margin. Signs are counted likewise. A percentage is null where the mean size is within the margin. Agreement between methods doesn't show that they're right.", "quantities": [{"quantity": "the reaction's energy, in eV", "methods_and_checks": ["Plane-wave PAW DFT. rev-vdW-DF2 made the structures and vibrations, from starts that learned potentials proposed, and r²SCAN+rVV10, optB88-vdW and RPBE are single points on those structures. optB88-vdW is close kin to rev-vdW-DF2, so their agreement shows little, and RPBE has no dispersion, so it binds large fragments too weakly. A star marks what is adsorbed. Each fragment is alone in its cell on a clean face, where a film that grows is crowded and rough. Energies are electronic, with no zero-point energy unless they say so. Against 9 binding energies of H, O and small molecules on Ru, Rh and Ir, derived from measurements, the mean absolute error was 0.33 eV (29% of the mean size) in rev-vdW-DF2, 0.49 (43%) in r²SCAN+rVV10, 0.33 (29%) in optB88-vdW and 0.29 (25%) in RPBE. In rev-vdW-DF2, all of them were too strong. RPBE's error is mostly that of NH₃ and two alkanes, which it binds too weakly or not at all. In rev-vdW-DF2, 7 differences between them of over 0.2 eV (0.61 on average) were 25% off, and 100% had the right sign. So rev-vdW-DF2 missed our pass mark (0.2 eV and 25%, with differences under 50% off and 85% right in sign). Trends between faces are barely tested. No measured case had a halogen, a precursor or a large ligand, or was on Mo or a compound. In all 26 whole reactions that were checked against tabulated enthalpies (of metal halides, carbonyls and RuO₄), all four methods put the way from the gaseous precursor to the film too far uphill, by a mean 1.6 to 1.9 eV a molecule (47% to 57% of the mean size). Their spread doesn't show this error, and how it's shared among the steps is unknown."], "members": [{"member": "HfN(100)", "r²SCAN+rVV10": 0.3, "optB88-vdW": 0.33, "RPBE": -0.18}, {"member": "HfSi(210)", "rev-vdW-DF2": 0.83, "r²SCAN+rVV10": 1.0, "optB88-vdW": 0.97, "RPBE": 0.83}]}, {"quantity": "the barrier, as the rise from the reactants to the highest of them, the top and the products, in eV", "methods_and_checks": ["Plane-wave PAW DFT. rev-vdW-DF2 made the structures and vibrations, from starts that learned potentials proposed, and r²SCAN+rVV10, optB88-vdW and RPBE are single points on those structures. optB88-vdW is close kin to rev-vdW-DF2, so their agreement shows little, and RPBE has no dispersion, so it binds large fragments too weakly. A star marks what is adsorbed. Each fragment is alone in its cell on a clean face, where a film that grows is crowded and rough. Energies are electronic, with no zero-point energy unless they say so. Against 15 barriers of small molecules on Ru, Rh, Ir and NiAl, derived from measurements (three are those of functionals that match molecular beams, one of them RPBE), the mean absolute error was 0.41 eV (46% of the mean size) in rev-vdW-DF2, 0.50 (55%) in r²SCAN+rVV10, 0.35 (39%) in optB88-vdW and 0.16 (18%) in RPBE. On average rev-vdW-DF2 put the 7 from the gas 0.56 eV (77%) too low, the 5 splittings on the surface 0.29 eV (31%) too low and the 3 recombinations 0.28 eV (22%) too high. In rev-vdW-DF2, 29 differences between them of over 0.2 eV (0.87 on average) were 58% off, and 86% had the right sign. So rev-vdW-DF2 missed our pass mark (0.2 eV and 25%, with differences under 50% off and 85% right in sign). RPBE met it. Trends between faces are barely tested. No measured case had a halogen, a precursor or a large ligand, or was on Mo or a silicide. In all 26 whole reactions that were checked against tabulated enthalpies (of metal halides, carbonyls and RuO₄), all four methods put the way from the gaseous precursor to the film too far uphill, by a mean 1.6 to 1.9 eV a molecule (47% to 57% of the mean size). Their spread doesn't show this error, and how it's shared among the steps is unknown."], "members": [{"member": "HfN(100)", "r²SCAN+rVV10": 1.1, "optB88-vdW": 1.04, "RPBE": 0.8}, {"member": "HfSi(210)", "rev-vdW-DF2": 1.27, "r²SCAN+rVV10": 1.36, "optB88-vdW": 1.32, "RPBE": 1.15}]}]}